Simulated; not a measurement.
{"formula": "AgCoScF6", "space_group": "P-31c", "property": "band gap", "method": {"name": "HSE06, without phonons or spin–orbit coupling", "program": "dft", "known_error": "In our tests on 44 magnetic insulators of 3d metals, HSE06 missed the measured gap, mostly an edge of absorption, by 0.7 eV on average, and was usually too wide."}, "notes": ["The least direct gap is taken within one spin.", "Excitations within a partly filled d shell can absorb light far below this gap.", "The remaining notes are on the crystal's structure and ground state.", "r²SCAN+U can choose the wrong magnetic order, or give one to a crystal that really has none."], "caution": "The crystal's structure or ground state is in some doubt; see the notes after the results.", "values": {"band_gap_eV": 4.63, "gap_type": "between opposite spins", "valence_top_at": "M", "conduction_bottom_at": "Γ", "least_direct_gap_eV": 4.75, "least_direct_gap_at": "Γ", "sizes_of_the_largest_moments_within_atomic_spheres_μB": {"Co": 2.66}}, "structure": {"cell": {"a": 5.462, "c": 10.009}, "sites": [["Ag", "2b", 0, 0, 0], ["Co", "2c", "1/3", "2/3", 0.25], ["Sc", "2d", "2/3", "1/3", 0.25], ["F", "12i", 0.0033, 0.3685, 0.6434]], "relaxed_in": "r²SCAN+U (U = 2.3 eV on Co)", "starting_structure": "a calculated one from the Alexandria database"}, "ground_state": {"method": "r²SCAN+U", "program": "dft", "energy_above_hull_meV_per_atom": 54, "band_gap_eV": 3.27, "magnetic_order": "ferromagnetic", "kind_of_order_is_decided_in_this_method": false}, "notes_on_the_results": {"notes": ["The valence top is in the minority spin, and the conduction bottom in the other.", "The remaining notes are on the crystal's structure and ground state.", "The magnetic order is undecided, since the lowest states are too close to rank with confidence.", "The gap depends on the order: in r²SCAN+U and on the same k-points, another state, with opposed spins and no net moment, has a gap that is 0.09 eV wider."]}, "run_times": {"this_property": ["HSE06 single point (18 atoms, 32 k-points, spin-polarised): 32 s on 16 vCPUs (AMD EPYC)."]}}